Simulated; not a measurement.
{"formula": "ZrNbCr4", "space_group": "F-43m", "property": "plasma frequency and Fermi velocity", "method": {"name": "r²SCAN", "program": "The DFT code and BoltzTraP2 26.3.1", "known_error": "In our tests on 28 metals, its plasma frequencies missed the measured ones by 13% in the median and were mostly too high, most of all in the magnets Fe and FeSn, at 1.7 and 2.6 times the measured."}, "notes": ["BoltzTraP2 interpolated the bands from 84 irreducible k-points. The sums over the Fermi surface are at 300 K, without spin–orbit coupling. The plasma frequency is Drude's, unscreened. All electrons are taken to have one mean free path λ, which isn't calculated. Correlations that make electrons heavier are left out.", "The remaining notes are on the crystal's structure and ground state.", "r²SCAN puts the magnetic metals Cr, Fe and Co too low in energy beside many of their compounds, so one that has been made can seem unstable, most of all where that element is among its competing phases."], "structure": {"cell": {"a": 7.008}, "sites": [["Zr", "4a", 0, 0, 0], ["Nb", "4c", 0.25, 0.25, 0.25], ["Cr", "16e", 0.6247, 0.6247, 0.6247]], "relaxed_in": "r²SCAN", "starting_structure": "a calculated one from the Alexandria database"}, "values": {"plasma_frequency_eV": 4.41, "rms_fermi_velocity_1e5_m_per_s": 4.41, "resistivity_times_mean_free_path_1e-16_ohm_m2": 11.5}, "ground_state": {"method": "r²SCAN", "program": "dft", "energy_above_hull_meV_per_atom": 156, "magnetic_order": "none"}, "notes_on_the_results": {"notes": ["On their own k-mesh, these sums have 0.55 states per eV and atom at the Fermi level."]}, "run_times": {"this_property": ["r²SCAN single point with band energies, 3 runs (6 atoms, 8×8×8 k-mesh): from 9 s (bands at 45 k-points) to 25 s (bands at 320 k-points) on 4 vCPUs (AMD EPYC), summing to 46 s.", "BoltzTraP2, band interpolation and Boltzmann transport, 2 runs (6 atoms, 8 bands): 7 s (84 irreducible k-points) and 8 s (45 irreducible k-points) on 4 vCPUs (AMD EPYC).", "Together these used 4.1 vCPU-minutes."]}}